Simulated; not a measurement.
{"formula": "CsPbNpO6", "space_group": "Imma", "property": "band gap", "method": {"name": "HSE06, without phonons or spin–orbit coupling, but for the values that name the coupling", "program": "dft", "known_error": "In our three tests on gaps that end in an empty f level, HSE06 without spin–orbit coupling lay 0 to 1.1 eV above the measured optical gap."}, "notes": ["The change that spin–orbit coupling makes to the gap is from HSE06 made self-consistent with it.", "Coordinates of k are in the reciprocal axes of the conventional cell.", "The remaining notes are on the crystal's structure and ground state.", "The ground state's two gaps alone don't show whether spin–orbit coupling has inverted the bands."], "structure": {"cell": {"a": 7.471, "b": 8.057, "c": 11.13}, "sites": [["Cs", "4e", 0, 0.25, 0.6129], ["Pb", "4c", 0.25, 0.25, 0.25], ["Np", "4a", 0, 0, 0], ["O", "4e", 0, 0.25, 0.3315], ["O", "4e", 0, 0.25, 0.9455], ["O", "16j", 0.185, 0.0512, 0.1184]], "relaxed_in": "r²SCAN", "starting_structure": "a calculated one from the Alexandria database"}, "values": {"band_gap_eV": 2.27, "gap_type": "indirect, but nearly direct", "valence_top_at": "zone-boundary point k = (0, 0.5, 0.5)", "conduction_bottom_at": "zone-boundary point k = (0, 0, 1)", "least_direct_gap_eV": 2.29, "least_direct_gap_at": "zone-boundary point k = (0, 0, 1)", "band_gap_with_spin_orbit_eV": 2.08, "gap_type_with_spin_orbit": "direct, or nearly so", "least_direct_gap_with_spin_orbit_eV": 2.08}, "ground_state": {"method": "r²SCAN", "program": "dft", "energy_above_hull_meV_per_atom": 72, "band_gap_eV": 1.24, "band_gap_with_spin_orbit_eV": 0.85, "magnetic_order": "none"}, "run_times": {"this_property": ["HSE06 single point with band energies, 3 runs (18 atoms): from 1.7 min (16 k-points, bands at 6 k-points) to 3.5 min (48 k-points, bands at 6 k-points) on 16 vCPUs (Intel Xeon), summing to 7.2 min.", "HSE06+SOC single point with band energies (18 atoms, 3×3×3 k-mesh, bands at 2 k-points): 6.9 min on 32 vCPUs (Intel Xeon).", "Together these used 5.6 vCPU-hours."]}}